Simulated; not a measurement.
{"formula": "LaY3Cr4O12", "space_group": "Pm", "property": "magnetic ground state among collinear orders", "method": {"name": "r²SCAN+U (U = 1 eV on Cr)", "program": "dft", "known_error": "On oxides and halides with a U in our tests, it told rightly whether a magnet has a net moment or is an antiferromagnet in 158 of 184, missed measured ordered moments by 0.3 μB on average, and gave an order to 10 of 11 that really have none. Its competing phases and elements may have used one too. Put on one zero, their energies agreed within 0.13 meV per atom in nine of ten, but about one magnetic run in fifty ended in another state."}, "notes": ["The moments are spins alone, and a site's is that within a sphere whose radius is about 0.4 of its atom's shortest bond.", "A label such as Cr1 counts that element's sites, in the structure's order.", "In our tests on oxides, the gap in r²SCAN with a U missed measured ones by 0.5 eV on average, and was about as often too wide as too narrow."], "caution": "Some of these results are doubtful; see the notes after them.", "structure": {"cell": {"a": 5.317, "b": 7.621, "c": 5.53, "beta": 90.06}, "sites": [["La", "1a", 0.0008, 0, -0.0003], ["Y", "1a", 0.4741, 0, 0.5125], ["Y", "1b", 0.5067, 0.5, 0.3907], ["Y", "1b", 0.9749, 0.5, 0.8854], ["Cr", "2c", 0.4898, 0.2542, 0.9523], ["Cr", "2c", 0.9928, 0.2534, 0.4504], ["O", "1a", 0.5647, 0, 0.9167], ["O", "1a", 0.8883, 0, 0.4368], ["O", "1b", 0.0952, 0.5, 0.4832], ["O", "1b", 0.3853, 0.5, 0.9903], ["O", "2c", 0.1961, 0.209, 0.7428], ["O", "2c", 0.3006, 0.2021, 0.2573], ["O", "2c", 0.6933, 0.3063, 0.6559], ["O", "2c", 0.7929, 0.3066, 0.1527]], "relaxed_in": "r²SCAN+U (U = 1 eV on Cr)", "starting_structure": "a guess, made by putting other elements into another crystal's structure, and relaxing or resizing it with learned potentials"}, "values": {"magnetic_order": "antiferromagnetic", "kind_of_order_is_decided_in_this_method": true, "net_moment_μB_per_formula_unit": 0.0, "site_moments_μB": {"Cr1": [2.36, -2.36], "Cr2": [2.37, -2.37]}, "list_of_orders": [{"order": "the ground state's order (spins opposed in all of the Cr1–Cr1 pairs at 3.74 Å, all of the Cr2–Cr2 pairs at 3.76 Å, all of the Cr1–Cr2 pairs at 3.82 Å, all at 3.84 Å and all of the Cr2–Cr2 pairs at 3.87 Å)", "energy_meV_per_magnetic_atom": -30}, {"order": "spins opposed in none of the Cr1–Cr1 pairs at 3.74 Å, none of the Cr2–Cr2 pairs at 3.76 Å, all of the Cr1–Cr2 pairs at 3.82 Å, all at 3.84 Å and all of the Cr2–Cr2 pairs at 3.87 Å", "energy_meV_per_magnetic_atom": -28}, {"order": "spins opposed in all of the Cr1–Cr1 pairs at 3.74 Å, all of the Cr2–Cr2 pairs at 3.76 Å, all of the Cr1–Cr2 pairs at 3.82 Å, all at 3.84 Å and none of the Cr2–Cr2 pairs at 3.87 Å", "energy_meV_per_magnetic_atom": -23}, {"order": "parallel spins", "energy_meV_per_magnetic_atom": 0}]}, "ground_state": {"method": "r²SCAN+U", "program": "dft", "energy_above_hull_meV_per_atom": 13}, "notes_on_the_results": {"notes": ["By their coarse meshes of k-points, the list's energies can be several meV off.", "Spins are opposed in all of the Cr1–Cr1 pairs at 3.75 Å and in all of the Cr2–Cr2 pairs at 3.76 Å. The spins form alternating (011) layers, 2.2 Å apart. The pairs that O bridges at over 140° are Cr–O–Cr at 3.75 to 3.87 Å (145 to 154°), all opposed.", "This is the lowest state found from 35 collinear starts. The list's distances and energies, per Cr, are from rougher runs with fewer k-points, on the structure relaxed from parallel spins. With the two compared states relaxed and with the full k-points, this state lies 31 meV per Cr below parallel spins. The list leaves out further states, from −22 up."]}}